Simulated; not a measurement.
{"formula": "Cs4PtP2", "space_group": "R-3m", "property": "relaxed structure and formation energy", "method": {"name": "r²SCAN+rVV10", "program": "dft"}, "notes": ["A learned potential took the relaxation's first steps, and DFT finished it. No distortion of lower symmetry was looked for, except any that an order of spins or orbitals brings, so the crystal may be unstable against one.", "The values with spin–orbit coupling rest on a further run, with no atom moved and the spins started along c. All the others leave it out.", "The hull is built from a list of measured and predicted phases of these elements, in the same method. Most of those were relaxed by a learned potential and then loosely by DFT, which in a few left the potential's cell as it was.", "In our tests the cohesive energies of 22 transition metals missed by 0.4 eV per atom on average, and a compound carries its elements' errors in proportion.", "A label such as Cs1 counts that element's sites, in the structure's order.", "The formation energy is relative to bcc Cs, fcc Pt and black P (measured enthalpies usually start from red P or else from white P, which lies higher).", "Our list of phases has no other structure of this formula, so none was compared.", "A non-collinear magnetic order, of which none was calculated, may be lower.", "Its gap is called direct or indirect in the zone of the magnetic cell, which is twice as large as the crystal's primitive cell and folds its bands.", "Without a U, the gap in r²SCAN+rVV10 of a compound with moments on an open d shell can be several times too narrow.", "The magnetic orders were compared without spin–orbit coupling, which is strong on Pt, and can change which is lowest.", "r²SCAN+rVV10 can choose the wrong magnetic order, or give one to a crystal that really has none."], "caution": "Some of these results are doubtful; see the notes after them.", "structure": {"cell": {"a": 6.036, "c": 27.31}, "sites": [["Cs", "6c", 0, 0, 0.2124], ["Cs", "6c", 0, 0, 0.3714], ["Pt", "3a", 0, 0, 0], ["P", "6c", 0, 0, 0.0822]], "relaxed_in": "r²SCAN+rVV10", "before_relaxation": {"source": "a calculated one, made by putting other elements into a structure from the Materials Project or the Crystallography Open Database and relaxing it with the learned potential PET-OMat", "space_group": "R-3m", "cell": {"a": 6.149, "c": 27.722}, "sites": [["Cs", "6c", 0, 0, 0.2119], ["Cs", "6c", 0, 0, 0.3744], ["Pt", "3a", 0, 0, 0], ["P", "6c", 0, 0, 0.0815]]}}, "values": {"formation_energy_eV_per_atom": -0.51, "energy_above_hull_meV_per_atom": 21, "cohesive_energy_eV_per_atom": 2.84, "band_gap_eV": 0.48, "gap_is_direct": false, "least_direct_gap_eV": 0.58, "density_g_per_cm3": 4.56, "volume_Å3_per_atom": 41.04, "magnetic_order": "antiferromagnetic", "kind_of_order_is_decided_in_this_method": true, "net_moment_μB_per_formula_unit": 0.0, "formation_energy_with_spin_orbit_eV_per_atom": -0.502, "band_gap_with_spin_orbit_eV": 0.41, "dimensions_of_bonding": 3, "is_polar": false, "nearest_neighbours_Å": {"Pt–P": 2.24, "Cs–P": 3.56, "Cs–Pt": 3.64}, "neighbours": {"Cs1": "4 P (1 at 3.56 and 3 at 3.64 Å) and 7 Cs (3 at 4.16, 3 at 4.29 and 1 at 4.34 Å) [CsP₄ tetrahedron]", "Cs2": "3 Pt at 3.64 Å, 3 P at 3.69 Å and 7 Cs (3 at 4.06, 3 at 4.16 and 1 at 4.34 Å)", "Pt": "2 P at 2.24 Å (180° apart) and 6 Cs at 3.64 Å", "P": "1 Pt at 2.24 Å and 7 Cs (1 at 3.56, 3 at 3.64 and 3 at 3.69 Å) [PPtCs₇ cube]"}, "lowest_mixture_of_other_formulas": [{"formula": "Cs2PtP", "space_group": "Amm2", "share_of_atoms": 0.571, "formation_energy_eV_per_atom": -0.594, "structure_is_from": "Alexandria"}, {"formula": "Cs3P2", "space_group": "C2/c", "share_of_atoms": 0.238, "formation_energy_eV_per_atom": -0.523, "structure_is_by_analogy": true}, {"formula": "Cs3P", "space_group": "P6_3cm", "share_of_atoms": 0.191, "formation_energy_eV_per_atom": -0.35, "structure_is_by_analogy": true}], "energy_above_that_mixture_meV_per_atom": 21}, "notes_on_the_results": {"notes": ["The relaxed crystal is itself among the listed phases, one from Alexandria.", "In its magnetic order, a distortion strains the crystal by up to 0.2%, which is averaged out in the structure that is given."], "on_the_method": {"known_error": "On compounds with a large volume per atom in our tests, it missed measured formation enthalpies by 0.06 eV per atom and volumes by 1.7% on average. Its competing phases and elements may have used any of our builds. Put on one zero, their energies agreed within 0.13 meV per atom in nine of ten, but about one magnetic run in fifty ended in another state."}}, "run_times": {"relaxation_and_ground_state": ["The learned potential PET-MAD, first guess at the structure, which DFT may not use (7 atoms): 10 s on 4 vCPUs (Intel Xeon).", "r²SCAN+rVV10 single point, 6 runs (7 atoms): from 4 s (108 k-points, light settings) to 14 s (32 k-points, spin-polarised) on 4 vCPUs, summing to 48 s.", "r²SCAN+rVV10 single point, 3 runs (14 atoms, spin-polarised, light settings): from 7 s (49 k-points) to 14 s (64 k-points) on 16 vCPUs (Intel Xeon), summing to 28 s.", "r²SCAN+rVV10 relaxation, 4 runs (spin-polarised): from 13 s (7 atoms, 196 k-points, 2 steps) to 48 s (14 atoms, 100 k-points, 4 steps) on 16 vCPUs (Intel Xeon), summing to 1.7 min.", "r²SCAN+rVV10 single point with band energies, 4 runs (14 atoms, spin-polarised): from 16 s (24 k-points, bands at 12 k-points) to 51 s (100 k-points, bands at 97 k-points) on 16 vCPUs (Intel Xeon), summing to 1.9 min.", "r²SCAN+rVV10+SOC single point with band energies (14 atoms, 24 k-points, bands at 12 k-points): 54 s on 16 vCPUs (Intel Xeon).", "Together these used 84 vCPU-minutes."]}}